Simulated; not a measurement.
{"formula": "As2Se3", "space_group": "P2_1/c", "property": "a dopant's or impurity's charge states, levels and formation energy", "of": {"defect": "interstitial Ru"}, "series": ["Guests between the atoms in As2Se3 (P2_1/c)", "Ru between the atoms in different crystals"], "results": {"r²SCAN+rVV10": {"method": {"name": "r²SCAN+rVV10 supercell at one k-point, searched from several starting structures in PBEsol, corrected for its size, and set against HSE06's band edges, with the energies of the states that are stable or nearly so from a larger supercell of 120 atoms at four k-points", "program": "VASP 6.6.1 for the supercells and the alignment of the band edges, and our DFT code for the host's permittivities, gap in HSE06 and competing phases, with our own scripts for the search, the relaxations and the size correction", "known_error": "As it's run here, against 10 measured levels of interstitials (all in Si or Ge), this method was 0.08 eV off on average, or 7% of the gap (18% at worst), where guessing mid-gap is 27% off. Any that it didn't find in the gap (2) count as at its edge. That passed our mark. As it's run here, against 33 measured levels of 4d and 5d metals on a site (21 in Si or Ge), this method was 0.18 eV off on average, or 14% of the gap (35% at worst), and mostly too high, where guessing mid-gap is 26% off. Any that it didn't find in the gap (5) count as at its edge. That passed our mark. The tests of the method as it's run here weren't blind: the calculation, and our rules for which values count, were refined after results on those cases had been seen, though nothing was fitted to them. Formation energies were checked only for 8 interstitial 3d metals in Si, and were 0.43 eV (16%) from measured ones on average, and mostly too low.", "formation_energies": "They are VASP's, all raised by 0.01 eV, which is our DFT code's difference from it on single points at a charge of 0, each with its own elements. That is because VASP's PAW files here are lighter."}, "values": {"host_band_gap_in_HSE06_eV": 2.0, "stable_charges": [2, 1, 0, -1, -2], "further_charges_may_be_stable": true, "transition_levels": [{"charges": "+2/+1", "above_valence_band_eV": 0.88, "below_conduction_band_eV": 1.12}, {"charges": "+1/0", "above_valence_band_eV": 0.99, "below_conduction_band_eV": 1.01}, {"charges": "0/-1", "above_valence_band_eV": 1.21, "below_conduction_band_eV": 0.78}, {"charges": "-1/-2", "above_valence_band_eV": 1.3, "below_conduction_band_eV": 0.69}], "formation_energy_with_fermi_level_at_valence_band_top_eV": {"+4": 1.51, "+3": 1.01, "+2": 0.66, "+1": 1.54, "0": 2.53, "-1": 3.74, "-2": 5.05, "-4": 9.44}, "formation_energy_with_fermi_level_in_mid_gap_eV": 2.53, "growth_for_these_energies": {"favours_the_defect": "most", "chemical_potentials_from_elements_at_0_K_eV": {"Ru": -1.39}, "in_equilibrium_with": ["solid RuSe₂ from the Materials Project", "solid RuAsSe from our own calculations"]}, "unpaired_electrons": {"+2": 0, "+1": 1, "0": 0, "-1": 1, "-2": 0}, "capture_of_a_carrier": {"check_of_the_relaxation_energy": {"method": "r²SCAN+rVV10 in VASP, on its own structures, corrected for each cell's size", "in_the_first_supercell_at_one_k_point_eV": 0.62, "in_120_atoms_with_four_k_points_eV": 0.61}, "charge_before": 1, "captures": "electron", "zero_phonon_line_eV": 1.01, "relaxation_energy_eV": 0.62, "mean_phonon_energy_meV": null, "huang_rhys_factor": null, "classical_barrier_to_nonradiative_capture_eV": null, "emission_peak_if_radiative_eV": null, "emission_width_at_300_K_eV": null}}, "bader_charges": {"method": "Bader's partition of r²SCAN+rVV10's density in our DFT code, on VASP's structures and spins, in units of e. They are usually much smaller than formal charges.", "by_the_cell's_charge": {"+2": {"guest": 0.46, "nearest_neighbours": [{"element": "Se", "count": 6, "mean_charge": -0.3, "in_the_perfect_crystal": -0.34}]}, "+1": {"guest": 0.4, "nearest_neighbours": [{"element": "Se", "count": 6, "mean_charge": -0.32, "in_the_perfect_crystal": -0.34}]}, "0": {"guest": 0.2, "nearest_neighbours": [{"element": "As", "count": 2, "mean_charge": 0.4, "in_the_perfect_crystal": 0.53}, {"element": "Se", "count": 3, "mean_charge": -0.33, "in_the_perfect_crystal": -0.38}]}, "−1": {"guest": 0.21, "nearest_neighbours": [{"element": "As", "count": 3, "mean_charge": 0.36, "in_the_perfect_crystal": 0.54}, {"element": "Se", "count": 3, "mean_charge": -0.36, "in_the_perfect_crystal": -0.36}]}, "−2": {"guest": 0.16, "nearest_neighbours": [{"element": "As", "count": 3, "mean_charge": 0.33, "in_the_perfect_crystal": 0.54}, {"element": "Se", "count": 3, "mean_charge": -0.41, "in_the_perfect_crystal": -0.36}]}}}, "second_code": {"method": "Our DFT code repeated the stable states in r²SCAN+rVV10 as single points on VASP's structures and spins, with its own PAW files and its own energies of the elements. It then searched each for a lower electronic state, with the spin free and the atoms held. The structures, the band edges, any change in a larger supercell and any hydrogen-like estimate are taken from the first calculation, so those aren't checked.", "levels_above_valence_band": {"(+2/+1)": {"VASP_eV": 0.88, "dft_eV": 0.87, "difference_as_percent_of_the_gap": -0.4}, "(+1/0)": {"VASP_eV": 0.99, "dft_eV": 1.01, "difference_as_percent_of_the_gap": 1.1}, "(0/−1)": {"VASP_eV": 1.21, "dft_eV": 1.21, "difference_as_percent_of_the_gap": -0.3}, "(−1/−2)": {"VASP_eV": 1.3, "dft_eV": 1.32, "difference_as_percent_of_the_gap": 0.9}}, "formation_energy_from_the_elements_in_mid_gap": {"VASP_eV": 1.12, "dft_eV": 1.14, "difference_as_percent": 1.2}, "search_by_charge": {"+2": "It found no state more than 0.05 eV lower.", "+1": "It found no state more than 0.05 eV lower.", "0": "It found no state more than 0.05 eV lower.", "−1": "It found no state more than 0.05 eV lower.", "−2": "It found no state more than 0.05 eV lower."}}, "g0w0": {"method": "Our DFT code ran G₀W₀ from r²SCAN, without spin–orbit coupling, on the host's own cell, with a k-mesh of 4×2×2, and on the defect's closed shells, with the supercell's 60 sites and one k-point. A closed shell's quasiparticle gives the level with the atoms held, and our own code corrects that for the cell's size, taking its charge as a point. VASP's energy of the relaxation that follows is added where an electron leaves, and subtracted where one arrives. A level that takes several electrons at once is the mean of its steps. These levels weren't converged in the cell's size or checked against measurements, and a d or f level can depend strongly on the functional from which G₀W₀ starts.", "host's_gap_eV": 2.13, "levels": {"(+2/+1)": {"r²SCAN+rVV10's_level_as_percent_of_HSE06's_gap": 44, "G₀W₀'s_level_above_its_valence_band_eV": 0.97, "as_percent_of_its_gap": 45, "steps": [{"from_charge": 2, "to_charge": 1, "G₀W₀'s_level_with_the_atoms_held_eV": 1.19, "r²SCAN+rVV10's_relaxation_energy_eV": 0.18, "change_in_a_larger_supercell_eV": -0.04}]}, "(+1/0)": {"r²SCAN+rVV10's_level_as_percent_of_HSE06's_gap": 50, "G₀W₀'s_level_above_its_valence_band_eV": 1.02, "as_percent_of_its_gap": 48, "steps": [{"from_charge": 0, "to_charge": 1, "G₀W₀'s_level_with_the_atoms_held_eV": 0.32, "r²SCAN+rVV10's_relaxation_energy_eV": 0.69, "change_in_a_larger_supercell_eV": 0.01}]}, "(0/−1)": {"r²SCAN+rVV10's_level_as_percent_of_HSE06's_gap": 61, "G₀W₀'s_level_above_its_valence_band_eV": 1.37, "as_percent_of_its_gap": 64, "steps": [{"from_charge": 0, "to_charge": -1, "G₀W₀'s_level_with_the_atoms_held_eV": 1.77, "r²SCAN+rVV10's_relaxation_energy_eV": 0.27, "change_in_a_larger_supercell_eV": -0.12}]}, "(−1/−2)": {"r²SCAN+rVV10's_level_as_percent_of_HSE06's_gap": 65, "G₀W₀'s_level_above_its_valence_band_eV": 1.44, "as_percent_of_its_gap": 67, "steps": [{"from_charge": -2, "to_charge": -1, "G₀W₀'s_level_with_the_atoms_held_eV": 1.24, "r²SCAN+rVV10's_relaxation_energy_eV": 0.25, "change_in_a_larger_supercell_eV": -0.04}]}}}}, "HSE06": {"method": {"name": "HSE06 supercell at one k-point, with the atoms relaxed from where r²SCAN+rVV10 left them after a search in PBEsol, and corrected for its size, with r²SCAN+rVV10's changes of energy in a larger supercell of 120 atoms at four k-points", "program": "Our DFT code, after the semilocal runs in VASP 6.6.1, with our own scripts for the search, the relaxations and the size correction", "known_error": "As it's run here, against 9 measured levels of interstitials (all in Si or Ge), this method was 0.13 eV off on average, or 12% of the gap (28% at worst), where guessing mid-gap is 26% off. Any that it didn't find in the gap (2) count as at its edge. That missed our pass mark, since it lacked over a fifth of the levels. It gave no value for 1 more. As it's run here, against 33 measured levels of 4d and 5d metals on a site (21 in Si or Ge), this method was 0.12 eV off on average, or 10% of the gap (32% at worst), and mostly too high, where guessing mid-gap is 26% off. Any that it didn't find in the gap (6) count as at its edge. That passed our mark. The tests of the method as it's run here weren't blind: the calculation, and our rules for which values count, were refined after results on those cases had been seen, though nothing was fitted to them."}, "values": {"host_band_gap_eV": 2.04, "stable_charges": [2, 1, 0, -2], "further_charges_may_be_stable": true, "transition_levels": [{"charges": "+2/+1", "above_valence_band_eV": 0.95, "below_conduction_band_eV": 1.09}, {"charges": "+1/0", "above_valence_band_eV": 1.05, "below_conduction_band_eV": 0.98}, {"charges": "0/-2", "above_valence_band_eV": 1.43, "below_conduction_band_eV": 0.61}], "capture_of_a_carrier": {"check_of_the_relaxation_energy": {"method": "r²SCAN+rVV10 in VASP, on its own structures, corrected for each cell's size", "in_the_first_supercell_at_one_k_point_eV": 0.69, "in_120_atoms_with_four_k_points_eV": 0.68}, "charge_before": 0, "captures": "hole", "zero_phonon_line_eV": 1.05, "relaxation_energy_eV": 0.79, "mean_phonon_energy_meV": null, "huang_rhys_factor": null, "classical_barrier_to_nonradiative_capture_eV": null, "emission_peak_if_radiative_eV": null, "emission_width_at_300_K_eV": null}}}, "DD-RSH-CAM": {"method": {"name": "DD-RSH-CAM supercell at one k-point, with the atoms relaxed from where r²SCAN+rVV10 left them after a search in PBEsol, and corrected for its size, with r²SCAN+rVV10's changes of energy in a larger supercell of 120 atoms at four k-points", "program": "Our DFT code, after the semilocal runs in VASP 6.6.1, with our own scripts for the search, the relaxations and the size correction", "known_error": "As it's run here, against 9 measured levels of interstitials (all in Si or Ge), this method was 0.23 eV off on average, or 20% of the gap (54% at worst), and mostly too high, where guessing mid-gap is 26% off. Any that it didn't find in the gap (2) count as at its edge. That missed our pass mark, since it lacked over a fifth of the levels. It gave no value for 1 more. As it's run here, against 31 measured levels of 4d and 5d metals on a site (21 in Si or Ge), this method was 0.17 eV off on average, or 13% of the gap (32% at worst), and mostly too high, where guessing mid-gap is 25% off. Any that it didn't find in the gap (6) count as at its edge. That passed our mark. It gave no value for 2 more. The tests of the method as it's run here weren't blind: the calculation, and our rules for which values count, were refined after results on those cases had been seen, though nothing was fitted to them."}, "values": {"host_band_gap_eV": 2.16, "stable_charges": [2, 1, 0, -2], "further_charges_may_be_stable": true, "transition_levels": [{"charges": "+2/+1", "above_valence_band_eV": 0.98, "below_conduction_band_eV": 1.18}, {"charges": "+1/0", "above_valence_band_eV": 1.28, "below_conduction_band_eV": 0.88}, {"charges": "0/-2", "above_valence_band_eV": 1.55, "below_conduction_band_eV": 0.61}], "capture_of_a_carrier": {"check_of_the_relaxation_energy": {"method": "r²SCAN+rVV10 in VASP, on its own structures, corrected for each cell's size", "in_the_first_supercell_at_one_k_point_eV": 0.18, "in_120_atoms_with_four_k_points_eV": 0.18}, "charge_before": 2, "captures": "electron", "zero_phonon_line_eV": 1.18, "relaxation_energy_eV": 0.23, "mean_phonon_energy_meV": 12, "huang_rhys_factor": 19.0, "classical_barrier_to_nonradiative_capture_eV": 0.98, "emission_peak_if_radiative_eV": 0.95, "emission_width_at_300_K_eV": 0.26}}}}, "agreement": "The functionals r²SCAN+rVV10, HSE06 and DD-RSH-CAM agree that this defect can turn positive (a donor level) or negative (an acceptor level), but not on its charges: in r²SCAN+rVV10 it is stable at a charge of +2, +1, 0, −1 and −2; in HSE06 and DD-RSH-CAM at +2, +1, 0 and −2. A level counts here however deep it is, and needn't dope the crystal. Further charges may be stable in each. Of the levels that can be compared, (+1/0) differs most: r²SCAN+rVV10, HSE06 and DD-RSH-CAM put it 50%, 51% and 59% of the way up their gaps, and differ by 9% of the gap. These results aren't independent: the hybrids start from r²SCAN+rVV10's structures and spins, or from each other's, and try no other charge, and r²SCAN+rVV10 takes HSE06's band edges.", "formation_energy_from_the_elements_in_mid_gap": {"about": "The guest comes from its element at 0 K, and any atom that it replaces returns to its own, so no compound limits their chemical potentials. The Fermi level is in the middle of HSE06's gap, and each method has its own lowest charge there. The elements have r²SCAN's structures and magnetic orders in each method, but for weak moments and moves worth under 0.05 eV, and any change that r²SCAN found in a larger supercell is added in each. Unless it's noted otherwise, the r²SCAN and rev-vdW-DF2 values are VASP's, shifted by our DFT code's difference from it on single points in r²SCAN. The HSE06 value comes from the same code and supercells as its levels, with no dispersion forces. The rev-vdW-DF2 value comes from single points in VASP on r²SCAN's structures and spins, at each charge within 0.5 eV of the lowest in r²SCAN. HSE06's and rev-vdW-DF2's formation energies haven't been checked against measurements. The charge in mid-gap is 0 in r²SCAN+rVV10, +1 in HSE06, +1 in rev-vdW-DF2. HSE06's value rests on elemental Ru, and a hybrid is poorly suited to a metal with partly filled d bands.", "r²SCAN+rVV10": {"program": "VASP, shifted towards our DFT code", "charge": 0, "energy_eV": 1.14}, "HSE06": {"program": "our DFT code", "charge": 1, "energy_eV": 0.77, "by_charge_with_fermi_level_at_valence_band_top_eV": {"+2": -1.2, "+1": -0.25, "0": 0.8, "−2": 3.66}}, "rev-vdW-DF2": {"program": "VASP, shifted towards our DFT code", "charge": 1, "energy_eV": 1.03}, "agreement": {"on_the_sign": "they agree", "spread_eV": 0.37, "spread_as_percent_of_the_mean_size": 38}}, "explaining_quantities": {"about": "These are for the first supercell, and the charges that came out stable, except those whose energy is only an estimate. Each functional relaxes from the last one's structure, and stops once it's predicted to gain under 8 meV more (16 in r²SCAN, after its first step), so distances may be a few hundredths of an Å off its own minimum, or still the last one's. One k-point can split bonds that should be equal, by as much as 6% for a soft centre in a narrow gap, and so a splitting of that size doesn't show a real distortion. A guest's move off its site may be false too. Orbitals are Kohn–Sham ones at the supercell's one k-point, which misses the band edges, and count from that functional's own valence-band top with no correction for the cell's charge, so they aren't transition levels. The nearest atoms needn't all be bonded.", "host_band_edges_on_r²SCAN+rVV10's_structure_with_the_mean_potentials_aligned": {"r²SCAN+rVV10": {"valence_band_top_eV": 0.0, "conduction_band_bottom_eV": 1.48}, "HSE06": {"valence_band_top_eV": -0.25, "conduction_band_bottom_eV": 1.75}}, "host_static_permittivity_in_r²SCAN_principal_values": [7.4, 12.0, 14.9], "r²SCAN+rVV10": {"moments_and_shares": "within VASP's atomic spheres", "by_charge": {"+2": {"nearest_atoms_Å": {"Se": [2.51, 2.52, 2.52, 2.52, 2.58, 2.58]}, "largest_move_of_a_host_atom_Å": 0.31, "the_cell's_moment_μB": 0, "highest_filled_orbital": {"eV": -0.08, "percent_on_the_guest": 47}, "lowest_empty_orbital": {"eV": 1.17, "percent_on_the_guest": 41}}, "+1": {"nearest_atoms_Å": {"Se": [2.5, 2.5, 2.51, 2.51, 2.66, 2.66]}, "largest_move_of_a_host_atom_Å": 0.2, "the_cell's_moment_μB": 1, "moment_on_the_guest_μB": 0.55, "highest_filled_orbital": {"eV": 0.86, "percent_on_the_guest": 42}, "lowest_empty_orbital": {"eV": 1.46, "percent_on_the_guest": 31}}, "0": {"nearest_atoms_Å": {"As": [2.36, 2.37], "Se": [2.36, 2.41, 2.77]}, "largest_move_of_a_host_atom_Å": 0.7, "the_cell's_moment_μB": 0, "highest_filled_orbital": {"eV": 0.24, "percent_on_the_guest": 24}, "lowest_empty_orbital": {"eV": 1.2, "percent_on_the_guest": 46}}, "-1": {"nearest_atoms_Å": {"As": [2.36, 2.49, 2.53], "Se": [2.46, 2.46, 2.5]}, "largest_move_of_a_host_atom_Å": 0.73, "the_cell's_moment_μB": 1, "moment_on_the_guest_μB": 0.48, "highest_filled_orbital": {"eV": 0.39, "percent_on_the_guest": 40}, "lowest_empty_orbital": {"eV": 0.89, "percent_on_the_guest": 46}}, "-2": {"nearest_atoms_Å": {"As": [2.32, 2.43, 2.52], "Se": [2.51, 2.52, 2.57]}, "largest_move_of_a_host_atom_Å": 0.75, "the_cell's_moment_μB": 0, "highest_filled_orbital": {"eV": 0.57, "percent_on_the_guest": 40}, "lowest_empty_orbital": {"eV": 1.61, "percent_on_the_guest": 3}}}}, "HSE06": {"moments_and_shares": "Hirshfeld's and Voronoi's, in our DFT code", "by_charge": {"+2": {"nearest_atoms_Å": {"Se": [2.5, 2.5, 2.5, 2.5, 2.58, 2.58]}, "largest_move_of_a_host_atom_Å": 0.32, "the_cell's_moment_μB": 0, "highest_filled_orbital": {"eV": -0.2, "percent_on_the_guest": 20}, "lowest_empty_orbital": {"eV": 1.74, "percent_on_the_guest": 25}}, "+1": {"nearest_atoms_Å": {"Se": [2.48, 2.48, 2.48, 2.48, 2.69, 2.69]}, "largest_move_of_a_host_atom_Å": 0.22, "the_cell's_moment_μB": 1, "moment_on_the_guest_μB": 0.6, "highest_filled_orbital": {"eV": 0.9, "percent_on_the_guest": 31}, "lowest_empty_orbital": {"eV": 2.06, "percent_on_the_guest": 9}}, "0": {"nearest_atoms_Å": {"Se": [2.34, 2.4, 2.73], "As": [2.36, 2.38]}, "largest_move_of_a_host_atom_Å": 0.73, "the_cell's_moment_μB": 0, "highest_filled_orbital": {"eV": 0.29, "percent_on_the_guest": 13}, "lowest_empty_orbital": {"eV": 1.87, "percent_on_the_guest": 31}}, "-2": {"nearest_atoms_Å": {"As": [2.32, 2.41, 2.48], "Se": [2.49, 2.52, 2.54]}, "largest_move_of_a_host_atom_Å": 0.78, "the_cell's_moment_μB": 0, "highest_filled_orbital": {"eV": 0.6, "percent_on_the_guest": 21}, "lowest_empty_orbital": {"eV": 2.21, "percent_on_the_guest": 1}}}}, "DD-RSH-CAM": {"moments_and_shares": "Hirshfeld's and Voronoi's, in our DFT code", "by_charge": {"+2": {"nearest_atoms_Å": {"Se": [2.5, 2.5, 2.51, 2.51, 2.59, 2.59]}, "largest_move_of_a_host_atom_Å": 0.31, "the_cell's_moment_μB": 0, "highest_filled_orbital": {"eV": -0.27, "percent_on_the_guest": 10}, "lowest_empty_orbital": {"eV": 1.95, "percent_on_the_guest": 22}}, "+1": {"nearest_atoms_Å": {"Se": [2.5, 2.5, 2.5, 2.5, 2.73, 2.73]}, "largest_move_of_a_host_atom_Å": 0.21, "the_cell's_moment_μB": 1, "moment_on_the_guest_μB": 0.73, "highest_filled_orbital": {"eV": 0.69, "percent_on_the_guest": 31}, "lowest_empty_orbital": {"eV": 2.23, "percent_on_the_guest": 4}}, "0": {"nearest_atoms_Å": {"Se": [2.34, 2.41, 2.73], "As": [2.36, 2.38]}, "largest_move_of_a_host_atom_Å": 0.73, "the_cell's_moment_μB": 0, "highest_filled_orbital": {"eV": 0.3, "percent_on_the_guest": 12}, "lowest_empty_orbital": {"eV": 2.1, "percent_on_the_guest": 27}}, "-2": {"nearest_atoms_Å": {"As": [2.33, 2.41, 2.48], "Se": [2.48, 2.52, 2.55]}, "largest_move_of_a_host_atom_Å": 0.77, "the_cell's_moment_μB": 0, "highest_filled_orbital": {"eV": 0.55, "percent_on_the_guest": 17}, "lowest_empty_orbital": {"eV": 2.33, "percent_on_the_guest": 1}}}}}, "structure": {"host": {"relaxed_in": "r²SCAN+rVV10", "relaxed_by": "our DFT code", "cell": {"a": 4.322, "b": 9.996, "c": 12.807, "beta": 109.2}, "sites": [["As", "4e", 0.108, 0.1757, 0.4892], ["As", "4e", 0.3747, 0.1973, 0.7645], ["Se", "4e", 0.1281, 0.6193, 0.5974], ["Se", "4e", 0.3178, 0.0911, 0.3468], ["Se", "4e", 0.4401, 0.702, 0.3782]], "starting_structure": "a measured one from the Crystallography Open Database"}, "defect_in_r²SCAN+rVV10": {"supercell_vectors_Å": [[0.0, 9.996, 0.0], [0.104, 0.0, 12.094], [12.967, 0.0, 0.006]], "the_16_nearest_atoms_from_the_guest_by_charge_Å": {"+2": [["Se", -0.08, 2.06, 1.43], ["Se", 0.07, -2.07, -1.43], ["Se", 1.85, 1.13, -1.29], ["Se", -1.85, -1.14, 1.29], ["Se", -2.11, 1.15, -0.93], ["Se", 2.11, -1.16, 0.93], ["As", 0.33, 2.08, -2.98], ["As", -0.33, -2.09, 2.98], ["As", -1.59, 3.38, -0.11], ["As", 1.58, -3.39, 0.11], ["As", 2.63, 3.19, -0.11], ["As", -2.64, -3.2, 0.12], ["Se", -0.16, 4.18, -1.9], ["Se", 0.16, -4.19, 1.9], ["As", -1.75, 2.88, 3.22], ["As", 1.75, -2.89, -3.22]], "+1": [["Se", -0.11, 2.08, 1.39], ["Se", 0.11, -2.08, -1.38], ["Se", 1.87, 1.1, -1.27], ["Se", -1.87, -1.1, 1.27], ["Se", -2.14, 1.15, -1.07], ["Se", 2.14, -1.16, 1.07], ["As", 0.34, 2.04, -2.97], ["As", -0.35, -2.05, 2.97], ["As", -1.63, 3.34, -0.18], ["As", 1.64, -3.34, 0.18], ["As", 2.62, 3.18, -0.12], ["As", -2.62, -3.19, 0.12], ["Se", -0.15, 4.16, -1.91], ["Se", 0.15, -4.16, 1.91], ["As", 1.73, -2.91, -3.19], ["As", -1.73, 2.9, 3.19]], "0": [["As", 1.78, -1.36, -0.73], ["Se", -1.25, 1.09, 1.68], ["As", 1.08, 1.95, -0.81], ["Se", -1.05, -0.35, -2.14], ["Se", -1.25, -2.32, 0.85], ["As", -2.85, -1.28, -0.72], ["As", 1.65, -1.42, 2.64], ["Se", -0.57, 3.28, -2.16], ["Se", 1.07, -3.43, -1.77], ["Se", 3.2, -0.37, -2.46], ["As", -2.69, -1.44, 2.71], ["Se", 3.13, -2.46, 0.95], ["Se", 3.64, 1.5, 1.21], ["Se", 1.04, 3.97, 0.58], ["As", -0.47, -2.56, -3.33], ["As", -3.56, 2.25, -0.45]], "-1": [["As", -2.02, -1.03, -0.65], ["Se", -1.51, 1.78, 0.75], ["Se", 0.85, -1.87, 1.36], ["As", 0.01, 0.9, 2.32], ["Se", 0.3, 0.97, -2.29], ["As", 2.24, -1.11, -0.38], ["Se", 2.87, 1.06, 0.52], ["Se", -3.42, 0.55, -2.01], ["Se", -3.51, -1.51, 1.26], ["As", 1.95, -0.24, -3.61], ["Se", -1.35, -0.42, 3.9], ["Se", 0.49, -3.42, -2.41], ["As", -2.04, -0.33, -3.8], ["As", -1.02, -4.2, -0.67], ["Se", -1.77, 3.75, -1.73], ["Se", 0.37, 4.59, 0.94]], "-2": [["As", -1.9, -1.15, -0.66], ["As", -0.12, 0.91, 2.26], ["Se", 0.85, -1.88, 1.43], ["Se", 0.29, 0.94, -2.31], ["As", 2.16, -1.23, -0.39], ["Se", -1.75, 1.72, 0.77], ["Se", 2.81, 0.98, 0.45], ["Se", -3.4, 0.41, -2.03], ["Se", -3.49, -1.57, 1.23], ["As", 1.96, -0.26, -3.61], ["Se", -1.35, -0.49, 3.88], ["Se", 0.48, -3.49, -2.44], ["As", -2.07, -0.39, -3.86], ["As", -1.0, -4.27, -0.68], ["Se", -1.79, 3.7, -1.75], ["As", -3.96, 0.58, 2.16]]}}}, "notes": {"on all the methods": ["Charges from +4 to −4 were calculated, in a supercell of 60 atoms whose images lie 10.0 Å apart. There, at one mean-value k-point, away from Γ, VASP relaxed 230 defect structures with PBEsol, and then, with r²SCAN+rVV10, the best at each charge that the defect held. A relaxation stops, often at its first step in the second functional, once it is predicted to gain under 4 meV more in the first or 8 meV in the second (16 after its first step), and that gain is counted. One that runs out of steps may have up to 50 meV left. The size correction (after Kumagai and Oba) uses a static permittivity of 7.4 to 14.9 by axis. Of the structures in PBEsol, 96 began from random places, at charges of +3, +2, +1, 0, −1, −2, −3 and −4, and 24 of these came to no usable end. Where PBEsol left other forms near the best there, the lowest few were relaxed in r²SCAN+rVV10 too. Last, eleven in PBEsol began from the best structure of a nearby charge. That stage, with its finds carried to nearby charges, lowered the first supercell's own state by 0.19 eV at 0.", "Only its likeliest places and some random ones were calculated, so a lower one may have been missed.", "A guest that takes a host atom's site, and leaves that atom between the others, can count as this defect too, but the search often misses such forms. The values aren't compared with those of the two as separate defects, which may cost less.", "Only the nearest neighbours are listed, so longer bonds may be left out.", "Every value leaves out spin–orbit coupling, which in r²SCAN+rVV10 hardly changes the host's gap.", "The host was relaxed with its symmetry kept. On a coarser k-mesh that both codes took, VASP's gap with the supercell's PAW files differs from our DFT code's in HSE06 by −0.006 eV (−0.3%), and in DD-RSH-CAM by +0.011 eV (+0.5%).", "DD-RSH-CAM's share of exact exchange comes from the electronic permittivity in r²SCAN, and wasn't made self-consistent. Fitted to the screening in the random-phase approximation on r²SCAN's bands, its inverse range is 1.20 Å⁻¹.", "The search can still miss a lower structure. In 91 settled defects of a random sample, twelve further random starting structures at each charge that they held lowered the least energy at some Fermi level by over 0.1 eV in 11, in r²SCAN's first supercell. The median of those falls was 0.4 eV (17% of the gap), and the largest 1.9 eV. Counting unstable charges too, 27 of 424 states fell by over 0.1 eV. This record's values include no such further random structures.", "At a charge of 0, the stage with random starts replaced the search's earlier state, for a gain of under 0.5 eV. That earlier state didn't go on to any larger supercell or hybrid, where it could be the lower. ", "To scale any error here, 0.1 eV is 5% of this crystal's gap in HSE06. The tests and other runs of ours that the methods' notes cite mostly used earlier builds of the programs."], "on r²SCAN+rVV10": ["Aligned by the mean electrostatic potential, HSE06's valence-band top lies 0.25 eV below r²SCAN+rVV10's, and its conduction-band bottom 0.26 eV above r²SCAN+rVV10's, whose gap is 1.48 eV with the supercell's settings. Unless it is said below, a deep level stays put while those edges move, so its depth changes by that edge's shift.", "With r²SCAN+rVV10, VASP also relaxed the states that are stable or nearly so in a larger supercell, of 120 atoms whose images lie 15.7 Å apart, and corrected them likewise. That changed their energies by +0.14 eV at +3, +0.04 eV at +2, 0.00 eV at +1, +0.01 eV at 0, −0.11 eV at −1 and −0.16 eV at −2. In that cell they and the perfect crystal were last relaxed with four k-points in place of one, which by itself changed their energies by up to 0.02 eV. The results include those changes, while the structures and the relaxation that follows a capture are the first cell's. Any other charge takes the change of the nearest one that was repeated. Counting from the valence-band top, the first cell alone gave (+2/+1) at 0.92 eV; (+1/0) at 0.98 eV; (0/−1) at 1.34 eV; (−1/−2) at 1.35 eV. A still larger cell might move (0/−1) by up to as much again, either way.", "At a charge of +2, it has 6 Se at 2.51 to 2.58 Å. At a charge of +1, with one unpaired electron and 64% of the atoms' spin on one Ru, it has 6 Se at 2.50 to 2.66 Å. At a charge of 0, it has 2 As at 2.36 Å and 3 Se at 2.36 to 2.77 Å, and one Se atom has moved 0.7 Å off its site. At a charge of −1, with one unpaired electron and 57% of the atoms' spin on one Ru, it has 3 As at 2.36 to 2.53 Å and 3 Se at 2.46 to 2.50 Å, and one Se atom has moved 0.7 Å off its site. At a charge of −2, it has 3 As at 2.32 to 2.52 Å and 3 Se at 2.51 to 2.57 Å, and one Se atom has moved 0.8 Å off its site.", "At a charge of −4 it or the atoms near it can rearrange, but the best such structure that was found misses being stable by 0.40 eV where it comes nearest: it has 4 As at 2.34 to 2.67 Å and 2 Se at 2.48 to 2.58 Å, and 2 As atoms have moved 0.7 to 0.9 Å off their sites.", "From its element at 0 K, whatever else that would form, it costs 1.39 eV less.", "At a charge of +1 the defect can capture an electron from the conduction-band bottom, which frees 1.01 eV. The atoms then rearrange, by 48.1 amu^½ Å in mass-weighted distance, and give 0.62 eV to phonons, so the emission peaks at 0.39 eV. Of that relaxation, 0.02 eV is the correction for the cell's size, mostly for the ions' polarisation beyond it. The motion and its forces are only those within the cell. An atom moves by 1.5 Å or more, even to the nearest copy of the final structure. Any error in HSE06's gap passes into these energies. So this capture's relaxation probably includes a step from one well to another, which one pair of parabolas doesn't describe, and no phonon energy, Huang–Rhys factor, barrier or width is given. This isn't the light of a transition within Ru's own d or f shells, which wasn't calculated. By these energies so much of what the capture frees goes to phonons that it would hardly give light, so its peak is only for information. In our tests of an earlier version of this method in GaN, emission peaks were 0.15 to 0.9 eV too low, or 4 to 26% of its gap.", "At a charge of +4, 0, −2 and −4 at least one starting structure didn't settle, or moved atoms too far out for this cell, and is left out. Where Ru has a partly filled d or f shell, its levels are less sure, since r²SCAN misplaces such a shell. At a charge of −3 the search's last stage found a form 0.3 eV lower in PBEsol. It isn't counted, since it moved atoms too far out for this cell, may have distorted the crystal as a whole, or didn't settle in r²SCAN+rVV10, so such a state isn't ruled out, and the energy and levels at that charge may be off by as much.", "These numbers aren't settled, and are only for information. With the Fermi level at the valence-band top, the formation energy came out at 7.48 eV at a charge of −3.", "The size correction reaches 2.3 eV in the first supercell, so the energy at a charge of +4 is less sure. The charges +1, 0 and −1 are stable by 0.11 eV at most, which is within this method's error, so they may not all be stable.", "The chemical potentials rest on energies at 0 K in r²SCAN+rVV10, by our DFT code, of the elements, the host and any competing phases, each relaxed within its symmetry and searched for lower magnetic states in small cells. Those phases were picked from lists of known and predicted crystals by earlier calculations and learned potentials' estimates, so one may have been missed. Unmeasured cells that seem to be only the host with a little of the guest weren't counted.", "The potentials depend on a compound of which our lists have no measured structure. If it isn't really so stable, the defect would usually cost less."], "on HSE06": ["Our DFT code then relaxed the perfect cell and ten of the defect's structures in HSE06, on the same lattice but without dispersion forces. The perfect cell's atoms moved by up to 0.03 Å, which gained 0.11 eV, and the defect's structures were given the same moves beforehand. The valence-band top and the gap of 2.04 eV are HSE06's by our DFT code for the crystal's own cell, whose atoms were relaxed likewise, but on a k-mesh and with its symmetry kept. That widened the gap by 0.04 eV.", "At each structure's end our DFT code searched for a lower electronic state, with the net spin free. The atoms were held in that search, so it can miss a state that is lower only once they have moved. For the states that count it found none more than 0.03 eV lower.", "With r²SCAN+rVV10, VASP also relaxed the states that are stable or nearly so in a larger supercell, of 120 atoms whose images lie 15.7 Å apart, and corrected them likewise. That changed their energies by +0.14 eV at +3, +0.04 eV at +2, 0.00 eV at +1, +0.01 eV at 0, −0.11 eV at −1 and −0.16 eV at −2. In that cell they and the perfect crystal were last relaxed with four k-points in place of one, which by itself changed their energies by up to 0.02 eV. HSE06 wasn't run in that cell, and its energies at those charges are given the same changes. A still larger cell might move a level by up to as much again, either way. Any other charge takes the change of the nearest one that was repeated.", "As the Fermi level rises through the gap, the defect's charge goes from +2 to +1, then 0, then −2. (+2/+1) lies 0.95 eV above the valence-band top and 1.09 eV below the conduction-band bottom. (+1/0) lies 1.05 eV above the valence-band top and 0.98 eV below the conduction-band bottom. (0/−2) lies 1.43 eV above the valence-band top and 0.61 eV below the conduction-band bottom. It takes more than one electron at once, but there the charge −1 lies 0.07 eV higher, so near that a negative U isn't shown.", "Counting from the valence-band top, the study from r²SCAN+rVV10's energies, in HSE06's gap of 2.00 eV on r²SCAN's structure, has (+2/+1) at 0.88 eV; (+1/0) at 0.99 eV; (0/−1) at 1.21 eV; (−1/−2) at 1.30 eV.", "At a charge of +2, it has 6 Se at 2.50 to 2.58 Å. At a charge of +1, with one unpaired electron and 58% of the atoms' spin on one Ru, it has 6 Se at 2.48 to 2.69 Å. At a charge of 0, it has 3 Se at 2.34 to 2.73 Å and 2 As at 2.37 Å, and one Se atom has moved 0.7 Å off its site. At a charge of −2, it has 3 As at 2.32 to 2.48 Å and 3 Se at 2.49 to 2.54 Å, and one Se atom has moved 0.8 Å off its site.", "At a charge of −4 it can rearrange, but the best such structure that was found misses being stable by 0.48 eV where it comes nearest: it has 4 As at 2.35 to 2.64 Å and 2 Se at 2.46 to 2.57 Å, and 2 As atoms have moved 0.7 to 0.9 Å off their sites.", "The defect's own relaxation in HSE06 gained 0.06 eV at +4, 0.04 eV at +3, 0.05 eV at +2, 0.05 eV at +1, 0.04 eV at 0, 0.02 eV at −1, 0.04 eV at −2, 0.10 eV at −3 and 0.06 eV at −4.", "At a charge of 0 the defect can capture a hole from the valence-band top, which frees 1.05 eV. The atoms then rearrange, by 48.3 amu^½ Å in mass-weighted distance, and give 0.79 eV to phonons, so the emission peaks at 0.26 eV. Of that relaxation, 0.04 eV is the correction for the cell's size, mostly for the ions' polarisation beyond it. The motion and its forces are only those within the cell. An atom moves by 1.5 Å or more, even to the nearest copy of the final structure. Any error in HSE06's gap passes into these energies. So this capture's relaxation probably includes a step from one well to another, which one pair of parabolas doesn't describe, and no phonon energy, Huang–Rhys factor, barrier or width is given. This isn't the light of a transition within Ru's own d or f shells, which wasn't calculated. By these energies so much of what the capture frees goes to phonons that it would hardly give light, so its peak is only for information. This hybrid's light, as it's calculated here, wasn't checked against measurement.", "At a charge of +4, 0, −2 and −4 at least one starting structure didn't settle, or moved atoms too far out for this cell, and is left out. Where Ru has a partly filled d or f shell, its levels are less sure, since its starting structures and spins come from semilocal functionals, and a hybrid too can misplace such a shell. At a charge of −3 the search's last stage found a form 0.3 eV lower in PBEsol. It isn't counted, since it moved atoms too far out for this cell, may have distorted the crystal as a whole, or didn't settle in r²SCAN+rVV10, so such a state isn't ruled out, and the energy and levels at that charge may be off by as much.", "The charge +1 is stable by only 0.05 eV, which is within this method's error, so it may not be stable at all."], "on DD-RSH-CAM": ["Our DFT code then relaxed the perfect cell and ten of the defect's structures in DD-RSH-CAM, on the same lattice but without dispersion forces. The perfect cell's atoms moved by up to 0.03 Å, which gained 0.12 eV, and the defect's structures were given the same moves beforehand. The valence-band top and the gap of 2.16 eV are DD-RSH-CAM's by our DFT code for the crystal's own cell, whose atoms were relaxed likewise, but on a k-mesh and with its symmetry kept. That widened the gap by 0.04 eV. DD-RSH-CAM's share of exact exchange falls from 100% at short range to 11% at long range, which is the inverse of the crystal's electronic permittivity, and is half way between at 0.4 Å.", "At each structure's end our DFT code searched for a lower electronic state, with the net spin free. The atoms were held in that search, so it can miss a state that is lower only once they have moved. For the states that count it found none more than 0.03 eV lower.", "With r²SCAN+rVV10, VASP also relaxed the states that are stable or nearly so in a larger supercell, of 120 atoms whose images lie 15.7 Å apart, and corrected them likewise. That changed their energies by +0.14 eV at +3, +0.04 eV at +2, 0.00 eV at +1, +0.01 eV at 0, −0.11 eV at −1 and −0.16 eV at −2. In that cell they and the perfect crystal were last relaxed with four k-points in place of one, which by itself changed their energies by up to 0.02 eV. DD-RSH-CAM wasn't run in that cell, and its energies at those charges are given the same changes. A still larger cell might move a level by up to as much again, either way. Any other charge takes the change of the nearest one that was repeated.", "As the Fermi level rises through the gap, the defect's charge goes from +2 to +1, then 0, then −2. (+2/+1) lies 0.98 eV above the valence-band top and 1.18 eV below the conduction-band bottom. (+1/0) lies 1.28 eV above the valence-band top and 0.88 eV below the conduction-band bottom. (0/−2) lies 1.55 eV above the valence-band top and 0.61 eV below the conduction-band bottom. It takes more than one electron at once (negative U), and there the charge −1 lies 0.10 eV higher.", "Counting from the valence-band top, the study from r²SCAN+rVV10's energies, in HSE06's gap of 2.0 eV, has (+2/+1) at 0.88 eV; (+1/0) at 0.99 eV; (0/−1) at 1.21 eV; (−1/−2) at 1.30 eV. That puts (+2/+1) 1.12 eV, (+1/0) 1.01 eV, (0/−1) 0.78 eV and (−1/−2) 0.69 eV below HSE06's conduction-band bottom.", "At a charge of +2, it has 6 Se at 2.50 to 2.59 Å. At a charge of +1, with one unpaired electron and 66% of the atoms' spin on one Ru, it has 6 Se at 2.50 to 2.73 Å. At a charge of 0, it has 3 Se at 2.34 to 2.73 Å and 2 As at 2.37 Å, and one Se atom has moved 0.7 Å off its site. At a charge of −2, it has 3 As at 2.33 to 2.48 Å and 3 Se at 2.48 to 2.55 Å, and one Se atom has moved 0.8 Å off its site.", "At a charge of −4 it can rearrange, but the best such structure that was found misses being stable by 0.31 eV where it comes nearest: it has 4 As at 2.36 to 2.64 Å and 2 Se at 2.46 to 2.57 Å, and 2 As atoms have moved 0.7 to 0.9 Å off their sites.", "The defect's own relaxation in DD-RSH-CAM gained 0.06 eV at +4, 0.04 eV at +3, 0.05 eV at +2, 0.07 eV at +1, 0.05 eV at 0, 0.03 eV at −1, 0.06 eV at −2, 0.14 eV at −3 and 0.07 eV at −4.", "At a charge of +2 the defect can capture an electron from the conduction-band bottom, which frees 1.18 eV. The atoms then move, by 5.2 amu^½ Å in mass-weighted distance, and give 0.23 eV to phonons, so the emission peaks at 0.95 eV. Of that relaxation, 0.03 eV is the correction for the cell's size, mostly for the ions' polarisation beyond it. The motion and its forces are only those within the cell. By the forces that set off that motion, the phonons' mean energy is 12 meV, and so the Huang–Rhys factor is 19. That makes the band 0.12 eV wide at half its height in the cold, and 0.26 eV at 300 K. The two states' parabolas cross 0.98 eV up, which is the classical barrier to capture without light. Any error in DD-RSH-CAM's gap passes into these energies. Stiff modes rule the phonons' mean energy, so the Huang–Rhys factor is a lower bound. This isn't the light of a transition within Ru's own d or f shells, which wasn't calculated. This hybrid's light, as it's calculated here, wasn't checked against measurement.", "At a charge of +4, 0, −2 and −4 at least one starting structure didn't settle, or moved atoms too far out for this cell, and is left out. Where Ru has a partly filled d or f shell, its levels are less sure, since its starting structures and spins come from semilocal functionals, and a hybrid too can misplace such a shell. At a charge of −3 the search's last stage found a form 0.3 eV lower in PBEsol. It isn't counted, since it moved atoms too far out for this cell, may have distorted the crystal as a whole, or didn't settle in r²SCAN+rVV10, so such a state isn't ruled out, and the energy and levels at that charge may be off by as much."]}, "run_times": ["HSE06 single point, with a search for lower states, in our DFT code, 2 runs (60 to 61 atoms): 1,252 to 1,287 s each on 8 vCPUs (Intel Xeon).", "HSE06 relaxation, with a search for lower states, in our DFT code, 13 runs (60 to 61 atoms): 794 to 6,149 s each on 8 vCPUs (AMD EPYC, Intel Xeon).", "HSE06 band edges of the host in our DFT code, 2 runs (20 atoms): 55 to 74 s each on 16 vCPUs (AMD EPYC, Intel Xeon).", "HSE06 relaxation of the host's own cell in our DFT code (20 atoms): 133 s on 8 vCPUs (Intel Xeon).", "DD-RSH-CAM single point, with a search for lower states, in our DFT code, 2 runs (60 to 61 atoms): 827 to 933 s each on 8 vCPUs (AMD EPYC, Intel Xeon).", "DD-RSH-CAM relaxation, with a search for lower states, in our DFT code, 12 runs (60 to 61 atoms): 1,128 to 8,042 s each on 8 vCPUs (AMD EPYC, Intel Xeon).", "DD-RSH-CAM band edges of the host in our DFT code, 2 runs (20 atoms): 66 to 94 s each on 16 vCPUs (AMD EPYC, Intel Xeon).", "DD-RSH-CAM relaxation of the host's own cell in our DFT code (20 atoms): 84 s on 8 vCPUs (AMD EPYC).", "HSE06 single point of a reference in our DFT code (2 atoms): 35 s on 8 vCPUs (AMD EPYC).", "r²SCAN+rVV10 single point, with a search for lower states, in our DFT code, 6 runs (60 to 61 atoms): 83 to 341 s each on 8 vCPUs (AMD EPYC, Intel Xeon).", "r²SCAN+rVV10 single point of a reference in our DFT code (2 atoms): 4 s on 8 vCPUs (AMD EPYC).", "G₀W₀ of the host in our DFT code (20 atoms): 68 s on 16 vCPUs (Intel Xeon).", "G₀W₀ of a doped supercell in our DFT code, 3 runs (61 atoms): 110 to 146 s each on 16 vCPUs (AMD EPYC, Intel Xeon)."]}